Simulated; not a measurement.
{"formula": "SnTe3O8", "space_group": "Ia-3", "property": "point defect", "of": {"defect": "interstitial H"}, "method": {"name": "HSE06 supercell at one k-point, with the atoms held where r²SCAN left them after a search in PBEsol, and corrected for its size", "program": "VASP 6.6.1, with our DFT code for the band gap and the permittivities, and pydefect 0.10.1 for the correction", "known_error": "Hydrogen's levels were 0.09 eV from measured ones on average in eight semiconductors, though in wide gaps it came out deep where a shallow state is also seen."}, "notes": ["Charges from +1 to −1 were calculated, in a supercell of 48 atoms whose images lie 9.7 Å apart. There, at one mean-value k-point, away from Γ, VASP relaxed twelve defect structures with PBEsol, and then, with r²SCAN, the best at each charge that the defect held. A relaxation stops, often at its first step in the second functional, once it is predicted to gain under 4 meV more in the first or 8 meV in the second, and that gain is counted. One that runs out of steps may have up to 50 meV left. The size correction (after Kumagai and Oba) uses a static permittivity of 64.", "Only its likeliest places were calculated, so a lower one may have been missed. Only the nearest neighbours are listed, so longer bonds may be left out.", "The remaining notes are on the crystal's structure and ground state.", "The gap in r²SCAN is typically 20 to 30% too narrow, by our tests."], "caution": "Some of these results are doubtful; see the notes after them.", "values": {"host_band_gap_eV": 4.65, "stable_charges": [1, -1], "transition_levels": [{"charges": "+1/-1", "above_valence_band_eV": 3.91, "below_conduction_band_eV": 0.74}]}, "structure": {"cell": {"a": 11.256}, "sites": [["Sn", "8a", 0, 0, 0], ["Te", "24d", 0.2024, 0, 0.25], ["O", "16c", 0.1662, 0.1662, 0.1662], ["O", "48e", 0.0674, 0.1391, 0.5966]], "relaxed_in": "r²SCAN", "starting_structure": "a measured one from the Crystallography Open Database"}, "ground_state": {"method": "r²SCAN", "program": "our DFT code", "energy_above_hull_meV_per_atom": 0, "magnetic_order": "none"}, "notes_on_the_results": {"notes": ["VASP then ran HSE06 on four of the defect's structures and on the perfect cell, with the atoms held. Those are the states that were stable in r²SCAN or might become so, and the hybrid hasn't tested any other charge. The valence-band top is the perfect cell's highest level, moved by r²SCAN's step from its k-point to the true top, and the gap of 4.7 eV is HSE06's by our DFT code. These values leave out spin–orbit coupling, which narrows the ground state's gap by 0.05 eV.", "As the Fermi level rises through the gap, the defect's charge goes from +1 to −1. (+1/−1) lies 3.91 eV above the valence-band top and 0.74 eV below the conduction-band bottom. It takes more than one electron at once (negative U), and there the charge 0 lies 0.74 eV higher by a hydrogen-like estimate.", "Counting from the valence-band top, the study from r²SCAN's energies, in the same gap, has (+1/−1) at 3.81 eV.", "At a charge of +1, it has 1 O at 1.01 Å. At a charge of −1, it has 2 Te at 1.92 to 2.17 Å, and one O atom has moved 0.9 Å away from it.", "HSE06 often makes so wide a gap too narrow, by a few tenths of an eV or, in the widest, by over 2 eV, so levels may lie further from one edge or both than is given, and one just inside the true gap may be missed."]}, "run_times": {"this_property": ["Our DFT code, r²SCAN single point (48 atoms, 3×3×3 k-mesh): 22 s on 4 vCPUs (Intel Xeon).", "Our DFT code, HSE06 single point (48 atoms, 2×2×2 k-mesh): 2.0 min on 16 vCPUs (Intel Xeon).", "Our DFT code, r²SCAN single point with band energies (48 atoms, 3×3×3 k-mesh, bands at 4 k-points): 21 s on 16 vCPUs (AMD EPYC).", "Our DFT code, r²SCAN DFPT Γ-point phonons, permittivity and Born charges with their ground state (48 atoms, 3×3×3 k-mesh, further k-points of its own for the field's response): 3.2 min on 16 vCPUs (AMD EPYC).", "pydefect, finite-size charge corrections, 20 runs: 1 to 3 s each on 4 vCPUs (AMD EPYC), summing to 49 s.", "Its runs, timed or not, include those on the perfect crystal, and the semilocal search for the defect's structures."]}}